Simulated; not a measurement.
{"formula": "V3Ru3Rh2", "space_group": "Pmmm", "property": "relaxed structure and formation energy", "method": {"name": "r²SCAN", "program": "dft", "known_error": "On magnetic metals in our tests, it missed measured formation enthalpies by 0.08 eV per atom and volumes by 2% on average. Its competing phases and elements may have used any of our builds. Put on one zero, their energies agreed within 0.13 meV per atom in nine of ten, but about one magnetic run in fifty ended in another state."}, "notes": ["A learned potential took the relaxation's first steps, and DFT finished it. No distortion of lower symmetry was looked for, except any that an order of spins or orbitals brings, so the crystal may be unstable against one.", "The hull is built from a list of measured and predicted phases of these elements, in the same method. Most of those were relaxed by a learned potential and then loosely by DFT, which in a few left the potential's cell as it was.", "In our tests the cohesive energies of 22 transition metals missed by 0.4 eV per atom on average, and a compound carries its elements' errors in proportion.", "The states at the Fermi level are averaged over about 0.1 eV.", "A label such as V1 counts that element's sites, in the structure's order.", "The formation energy is relative to bcc V, hcp Ru and fcc Rh.", "Our list of phases has no other structure of this formula, so none was compared."], "caution": "Some of these results are doubtful; see the notes after them.", "values": {"formation_energy_eV_per_atom": -0.253, "energy_above_hull_meV_per_atom": 95, "cohesive_energy_eV_per_atom": 5.73, "band_gap_eV": 0.0, "states_at_fermi_level_per_eV_per_atom": 0.92, "unenhanced_sommerfeld_coefficient_mJ_per_K2_per_mol_of_atoms": 2.17, "density_g_per_cm3": 10.16, "volume_Å3_per_atom": 13.51, "magnetic_order": "ferromagnetic", "kind_of_order_is_decided_in_this_method": false, "net_moment_μB_per_formula_unit": 0.75, "dimensions_of_bonding": 3, "is_polar": false, "nearest_neighbours_Å": {"V–Ru": 2.58, "Ru–Ru": 2.63, "V–Rh": 2.63}, "neighbours": {"V1": "4 Ru at 2.63 Å, 4 Rh at 2.67 Å and 4 V at 2.82 Å [cuboctahedron]", "V2": "6 Ru (2 at 2.58, 2 at 2.64 and 2 at 2.76 Å), 4 Rh at 2.63 Å and 2 V at 2.82 Å [cuboctahedron]", "Ru1": "4 Ru at 2.63 Å, 4 V at 2.64 Å and 4 Rh at 2.67 Å [cuboctahedron]", "Ru2": "8 V (4 at 2.63 and 4 at 2.76 Å) and 4 Rh at 2.73 Å [cuboctahedron]", "Ru3": "4 V at 2.58 Å, 4 Ru at 2.63 Å and 4 Rh at 2.73 Å [cuboctahedron]", "Rh": "6 V (4 at 2.63 and 2 at 2.67 Å) and 6 Ru (2 at 2.67 and 4 at 2.73 Å) [cuboctahedron]"}, "shortest_distances_of_other_pairs_Å": {"Rh–Rh": 3.63}, "lowest_mixture_of_other_formulas": [{"formula": "V3Ru5", "space_group": "Pbam", "share_of_atoms": 0.5, "formation_energy_eV_per_atom": -0.29, "structure_is_by_analogy": true}, {"formula": "VRh3", "space_group": "P6_3/mmc", "share_of_atoms": 0.333, "formation_energy_eV_per_atom": -0.424, "structure_is_from": "the Materials Project"}, {"formula": "V5Ru3", "space_group": "Cmmm", "share_of_atoms": 0.167, "formation_energy_eV_per_atom": -0.367, "structure_is_from": "Alexandria"}], "energy_above_that_mixture_meV_per_atom": 95}, "structure": {"cell": {"a": 3.628, "b": 3.813, "c": 7.815}, "sites": [["V", "1a", 0, 0, 0], ["V", "2r", 0, 0.5, 0.2662], ["Ru", "1c", 0, 0, 0.5], ["Ru", "1f", 0.5, 0.5, 0], ["Ru", "1h", 0.5, 0.5, 0.5], ["Rh", "2s", 0.5, 0, 0.2502]], "relaxed_in": "r²SCAN", "before_relaxation": {"source": "a calculated one from the Alexandria database", "space_group": "Pmmm", "cell": {"a": 3.675, "b": 3.823, "c": 7.882}, "sites": [["V", "1a", 0, 0, 0], ["V", "2r", 0, 0.5, 0.2668], ["Ru", "1c", 0, 0, 0.5], ["Ru", "1f", 0.5, 0.5, 0], ["Ru", "1h", 0.5, 0.5, 0.5], ["Rh", "2s", 0.5, 0, 0.2495]]}}, "notes_on_the_results": {"notes": ["The VRh₃ in the mixture lies 9 meV per atom below a measured form, which is in space group Pm-3m (COD 1523066).", "The magnetic order is undecided, since the lowest states are too close to rank with confidence. DFT often gives a metal weak moments that the real one lacks, so this one's may not be real."]}, "run_times": {"relaxation_and_ground_state": ["The learned potential PET-OMat, first guess at the structure, which DFT may not use (8 atoms): 8 s on 4 vCPUs (Intel Xeon).", "r²SCAN single point, 12 runs (8 atoms): from 9 s (294 k-points, light settings) to 26 s (294 k-points, spin-polarised, light settings) on 4 vCPUs (AMD EPYC), summing to 3.7 min.", "r²SCAN single point, 18 runs (spin-polarised): from 9 s (16 atoms, 160 k-points, light settings) to 31 s (16 atoms, 392 k-points) on 16 vCPUs, summing to 5.4 min.", "r²SCAN relaxation, 3 runs: from 9 s (8 atoms, 360 k-points, 5 steps) to 36 s (16 atoms, 392 k-points, spin-polarised, 4 steps) on 16 vCPUs (AMD EPYC), summing to 62 s.", "r²SCAN single point with band energies (8 atoms, 784 k-points, bands at 350 k-points, spin-polarised): 25 s on 16 vCPUs (AMD EPYC).", "Together these used 2.1 vCPU-hours."]}}